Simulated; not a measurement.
{"title": "Diffusion of H through TiAl₃, as an interstitial", "series": ["H in intermetallic compounds, between the sites", "Light impurities in TiAl₃, between the sites"], "method": "Plane-wave PAW DFT in VASP 6.6.1, in a neutral periodic cell of the ideal crystal, of fixed size, with no spin–orbit coupling. The supercells have no spin, though PBEsol tested the guest's main structures for a moment. The learned potentials PET-MAD-S 1.6 and PET-OMat-S 1.0 proposed structures and shaped the optimiser's steps, and give none of the values. r²SCAN relaxed them with quicker settings: a coarse 2×2×2 k-mesh, a smearing of 0.2 eV, a cutoff of 400 eV, and softer PAW datasets, some with fewer semicore shells. Those also gave the guest's force constants, by central differences with the host held still. Its final energies are single points at 500 eV, with the recommended or harder datasets, on a 5×5×4 mesh in the coarse mesh's density (Harris's energy), extrapolated from a smearing of 0.1 eV to none. For those each structure was given any symmetry that it had within 0.1 Å, and stretched to those datasets' lattice, which was relaxed at 800 eV. r²SCAN+rVV10, PBEsol and RPBE gave single points at those structures on the coarse mesh, stretched to each one's own lattice (for r²SCAN+rVV10 only to first order, by the pressure), and take r²SCAN's correction for the mesh and its force constants. Each relaxed its own gases and elements.", "search": "Between them the potentials found 10 forms and tried 113 paths. r²SCAN's runs on those that could matter numbered 11 for single points, 3 for relaxations and 3 for searches for saddles. Each new saddle that converged was followed down to its ends. Twenty random cases were searched again, harder and from another seed but with the same potentials. They gave no path that was over 0.02 eV (1%) lower. The guest may push out a host atom that stays near, but the crystal has no other defect. In a real film, grain boundaries are often much faster than the lattice.", "definitions": "A migration barrier is the highest saddle of the lowest path found on which the guest can travel without end in those directions, over its lowest form. Directions are on the conventional cell's three axes. The diffusivity is a lone interstitial's, from harmonic transition-state theory for each hop found, summed over the crystal's network of them. It counts only the guest's own vibrations, and leaves out the host's, tunnelling, recrossing, expansion, melting and changes of phase. The theory fails where a barrier is under a few kT, and an error of 0.1 eV is 0.75 decades at 400 °C. The activation energy and D₀ are those of the tangent to ln D against 1/kT. The permeability is the interstitials' steady flux times a film's thickness, with 1 bar of each named gas on one side and no guest on the other. It assumes a dilute solution, surfaces in equilibrium with the gases, and that no compound of the guest forms, so under a reactive gas it's only a coefficient, to be scaled down to the guest's real activity. A relaxation volume is the defect's swelling of the crystal at a fixed shape: the rise in the cell's pressure times its volume, over the bulk modulus for an even scaling of the perfect crystal. A free crystal's can differ much where the crystal is anisotropic or its atoms shift under pressure, and a small one even in sign. The strain energy is roughly what the even swelling would release, and hasn't been taken off.", "known_errors": "The main method was set against measurements of hydrogen in compounds: 1 of its activation energies was off by 22% (0.10 eV too high). That had too few cases for a verdict. Any other quantity here is unchecked. In tests, a still finer mesh moved barriers by up to 0.04 eV (3%) in eight cases, harder datasets at 600 eV by up to 0.01 eV (1%) in six, and a self-consistent density by as much in five. The fine mesh's own correction can be 0.2 eV (about 10%), so the path that the coarse one chose may not be quite the lowest. The cell's size wasn't tested. Relaxation volumes come from the coarse mesh, and were up to 12% off for five interstitials, and probably about 20% for copper's vacancy, though one doubtful test gave 50%. A hop that seemed to lie well under the highest had only one single point, which can miss its top.", "host": {"name": "TiAl₃", "structure": "TiAl₃ type", "space_group": "I4/mmm (139)", "r²SCAN lattice constants, Å": [3.824, 3.824, 8.559], "r²SCAN bulk modulus, under a uniform stretch with no relaxation, GPa": 115, "supercell": "108 sites, about 11 Å or more from their images", "formation energy, eV per atom": {"r²SCAN": -0.44, "r²SCAN+rVV10": -0.44, "PBEsol": -0.4, "RPBE": -0.39}, "r²SCAN mean Bader charges, e": {"Ti": 0.91, "Al": -0.31}}, "traps": "In r²SCAN, the Al vacancy binds this guest by 0.51 eV. Such traps lower the effective diffusivity, but not the steady permeation by interstitials.", "values": {"migration barrier within the (0 0 1) plane, eV": {"static": {"r²SCAN": 0.45, "r²SCAN+rVV10": 0.46, "PBEsol": 0.47, "RPBE": 0.42}, "with zero-point energies": {"r²SCAN": 0.46, "r²SCAN+rVV10": 0.47, "PBEsol": 0.48, "RPBE": 0.43}}, "migration barrier in all three dimensions, eV": {"static": {"r²SCAN": 0.98, "r²SCAN+rVV10": 0.99, "PBEsol": 0.97, "RPBE": 0.89}, "with zero-point energies": {"r²SCAN": 0.97, "r²SCAN+rVV10": 0.97, "PBEsol": 0.96, "RPBE": 0.88}}, "agreement": "r²SCAN, r²SCAN+rVV10, PBEsol and RPBE put the lowest static barrier from 0.42 to 0.47 eV, a spread of 11% of r²SCAN's value.", "diffusivity in the fastest direction": {"direction, in r²SCAN at 400 °C": "within the (0 0 1) plane", "log₁₀ D, with D in m²/s": {"100 °C": {"r²SCAN": -12.2, "r²SCAN+rVV10": -12.3, "PBEsol": -12.5, "RPBE": -11.8}, "400 °C": {"r²SCAN": -9.4, "r²SCAN+rVV10": -9.5, "PBEsol": -9.6, "RPBE": -9.2}, "800 °C": {"r²SCAN": -8.3, "r²SCAN+rVV10": -8.3, "PBEsol": -8.4, "RPBE": -8.1}}, "activation energy at 400 °C, eV": {"r²SCAN": 0.44, "r²SCAN+rVV10": 0.45, "PBEsol": 0.46, "RPBE": 0.41}, "log₁₀ D₀ at 400 °C, with D₀ in m²/s": {"r²SCAN": -6.1, "r²SCAN+rVV10": -6.1, "PBEsol": -6.2, "RPBE": -6.1}}, "diffusivity in the slowest direction": {"direction, in r²SCAN at 400 °C": "along [0 0 1]", "log₁₀ D, with D in m²/s": {"100 °C": {"r²SCAN": -18.4, "r²SCAN+rVV10": -18.5, "PBEsol": -18.2, "RPBE": -17.2}, "400 °C": {"r²SCAN": -12.4, "r²SCAN+rVV10": -12.5, "PBEsol": -12.4, "RPBE": -11.8}, "800 °C": {"r²SCAN": -9.8, "r²SCAN+rVV10": -9.8, "PBEsol": -9.8, "RPBE": -9.4}}, "activation energy at 400 °C, eV": {"r²SCAN": 0.97, "r²SCAN+rVV10": 0.98, "PBEsol": 0.96, "RPBE": 0.88}, "log₁₀ D₀ at 400 °C, with D₀ in m²/s": {"r²SCAN": -5.2, "r²SCAN+rVV10": -5.2, "PBEsol": -5.2, "RPBE": -5.2}}, "r²SCAN's diffusivity of deuterium over that of H": {"100 °C": 0.89, "400 °C": 0.78, "800 °C": 0.74}, "log₁₀ of the permeability in the fastest direction, in atoms m⁻¹ s⁻¹": {"under H₂": {"100 °C": {"r²SCAN": 11.1, "r²SCAN+rVV10": 11.6, "PBEsol": 13.2, "RPBE": 9.5}, "400 °C": {"r²SCAN": 14.8, "r²SCAN+rVV10": 15.0, "PBEsol": 15.9, "RPBE": 13.9}, "800 °C": {"r²SCAN": 16.4, "r²SCAN+rVV10": 16.6, "PBEsol": 17.2, "RPBE": 15.9}}}}, "the lowest form, in r²SCAN": {"form": "The guest lies 1.79 Å from the nearest site, which is one of Ti.", "guest's nearest atoms' distances, Å": {"Ti": [1.79], "Al": [2.0, 2.0, 2.0, 2.0]}, "guest's Bader charge, e": -1.26, "guest's Bader volume, Å³": 7.8, "quanta of the guest's vibrations, meV": [80, 80, 186], "relaxation volume, Å³": 0.8, "strain energy of the fixed cell, eV": 0.0, "atoms around the guest (x y z from it, Å)": "Ti 0.00 0.00 -1.79; Al 0.00 -1.97 0.36; Al 1.97 0.00 0.36; Al -1.97 0.00 0.36; Al 0.00 1.97 0.36; Al 0.00 0.00 2.55; Al 1.92 -1.92 -1.80; Al -1.92 -1.92 -1.80; Al 1.92 1.92 -1.80; Al -1.92 1.92 -1.80"}, "the highest saddle for travel within the (0 0 1) plane, in r²SCAN": {"on a hop in which": "the guest moves 1.42 Å", "form": "The guest lies 1.52 Å from the nearest site, which is one of Al.", "guest's nearest atoms' distances, Å": {"Al": [1.74, 1.75], "Ti": [1.79]}, "guest's Bader charge, e": -1.06, "guest's Bader volume, Å³": 7.1, "quanta of the guest's vibrations across the path, meV": [170, 190], "relaxation volume, Å³": 2.1, "strain energy of the fixed cell, eV": 0.0, "atoms around the guest (x y z from it, Å)": "Al -0.49 0.80 1.47; Al -0.47 -1.30 -1.08; Ti 1.42 0.71 -0.84; Al 1.45 -1.18 1.32; Ti -2.34 0.72 -0.84; Al -0.46 2.67 -0.85; Al -2.35 -1.17 1.30; Al -0.46 0.74 -3.00; Al 1.46 2.65 1.31; Al -0.45 -3.08 1.28"}, "the highest saddle for travel in all three dimensions, in r²SCAN": {"on a hop in which": "the guest moves 1.94 Å", "form": "The guest lies 1.48 Å from the nearest site, which is one of Al.", "guest's nearest atoms' distances, Å": {"Al": [1.69, 1.69, 2.08]}, "guest's Bader charge, e": -1.07, "guest's Bader volume, Å³": 7.5, "quanta of the guest's vibrations across the path, meV": [105, 219], "relaxation volume, Å³": 2.7, "strain energy of the fixed cell, eV": 0.0, "atoms around the guest (x y z from it, Å)": "Al -0.70 -1.49 -0.38; Al 1.49 0.70 -0.38; Al -0.62 0.62 1.89; Ti 1.29 -1.29 1.76; Ti -0.59 0.59 -2.46; Al -2.52 0.59 -0.34; Al -0.59 2.52 -0.34; Al 1.33 -1.33 -2.52; Ti -2.52 -1.32 1.79; Ti 1.32 2.52 1.79"}, "path": {"about": "These hops can be repeated without end, with any steps between forms that differ by under 0.35 Å, which are taken to have no barrier and aren't listed. Energies here are r²SCAN's with the quicker settings, which can be 0.1 eV or more off, over form A, which is the lowest. A form with no energy wasn't fully relaxed in DFT, and its shape may be a learned potential's.", "forms": {"A": {"energy, eV": 0.0, "form": "The guest lies 1.79 Å from the nearest site, which is one of Ti.", "guest's nearest atoms' distances, Å": {"Ti": [1.79], "Al": [2.0, 2.0, 2.0, 2.0]}}, "B": {"energy, eV": null, "form": "The guest lies 1.67 Å from the nearest site, which is one of Al.", "guest's nearest atoms' distances, Å": {"Ti": [1.74], "Al": [1.78, 1.78, 1.93]}}, "C": {"energy, eV": 0.21, "form": "The guest lies 1.72 Å from the nearest site, which is one of Al.", "guest's nearest atoms' distances, Å": {"Al": [1.86, 1.87, 2.23], "Ti": [1.93, 1.93]}}}, "hops": [{"from": "A", "to": "B", "in which": "the guest moves 1.44 Å", "top, eV": 0.32}, {"from": "B", "to": "C", "in which": "the guest moves 1.42 Å", "top, eV": 0.45}, {"from": "C", "to": "B", "in which": "the guest moves 1.42 Å", "top, eV": 0.45}, {"from": "B", "to": "A", "in which": "the guest moves 1.44 Å", "top, eV": 0.32}]}, "run_times": ["a perfect crystal, relaxed in r²SCAN in VASP, 4 runs (1 to 4 atoms): 50 to 917 s each on 32 vCPUs (AMD EPYC, Intel Xeon).", "a perfect crystal, relaxed in PBEsol in VASP, 3 runs (1 to 4 atoms): 27 to 326 s each on 32 vCPUs (AMD EPYC).", "a perfect crystal, relaxed in RPBE in VASP, 3 runs (1 to 4 atoms): 27 to 406 s each on 32 vCPUs (AMD EPYC).", "a perfect crystal, relaxed in r²SCAN+rVV10 in VASP, 3 runs (1 to 4 atoms): 52 to 873 s each on 32 vCPUs (AMD EPYC).", "a reference gas, relaxed in r²SCAN in VASP, with its vibrations (2 atoms): 197 s on 16 vCPUs (AMD EPYC).", "a reference gas, relaxed in PBEsol in VASP, with its vibrations (2 atoms): 195 s on 16 vCPUs (AMD EPYC).", "a reference gas, relaxed in RPBE in VASP, with its vibrations (2 atoms): 90 s on 16 vCPUs (AMD EPYC).", "a reference gas, relaxed in r²SCAN+rVV10 in VASP, with its vibrations (2 atoms): 550 s on 16 vCPUs (AMD EPYC).", "single points in r²SCAN and r²SCAN+rVV10 in VASP, with Bader charges by critic2, and r²SCAN's levels on the fine mesh, 6 runs (108 to 109 atoms): 2,995 to 6,757 s each on 32 vCPUs (AMD EPYC, Intel Xeon).", "a PBEsol single point in VASP, on the coarse mesh, 6 runs (108 to 109 atoms): 317 to 524 s each on 16 vCPUs (AMD EPYC, Intel Xeon).", "a RPBE single point in VASP, on the coarse mesh, 6 runs (108 to 109 atoms): 567 to 1,139 s each on 16 vCPUs (AMD EPYC).", "a search for forms and paths with the learned potential PET-MAD-S 1.6, which only proposes structures (109 atoms): 1,035 s on 8 vCPUs (AMD EPYC).", "a search for forms and paths with the learned potential PET-OMat-S 1.0, which only proposes structures (109 atoms): 606 s on 8 vCPUs (AMD EPYC).", "the choice of the next runs, with any further paths from the learned potential PET-MAD-S 1.6, 4 runs: 2 to 3 s each on 4 vCPUs (AMD EPYC, Intel Xeon).", "a r²SCAN single point in VASP, to screen a proposed structure, 11 runs (109 atoms): 333 to 807 s each on 16 vCPUs (AMD EPYC, Intel Xeon).", "a r²SCAN relaxation in VASP, with the guest's force constants, 3 runs (109 atoms): 1,206 to 2,127 s each on 32 vCPUs (AMD EPYC).", "a r²SCAN search for a saddle in VASP, with the guest's force constants and a descent to its ends, 3 runs (109 atoms): 1,997 to 2,633 s each on 32 vCPUs (AMD EPYC, Intel Xeon).", "PBEsol single points in VASP, with and without spin, 2 runs (109 atoms): 998 to 1,214 s each on 16 vCPUs (AMD EPYC, Intel Xeon)."]}